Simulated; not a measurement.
{"formula": "LaCuO3", "space_group": "P4/mbm", "property": "magnetic ordering temperature, exchange couplings and magnons", "method": {"name": "r²SCAN linear response, with a classical Monte Carlo", "program": "The DFT code and UppASD 6.0.2", "known_error": "On insulators it came within a fifth of the measured ordering temperature for 10 of 16 in our first test, but within a quarter for only 3 of 11 in a second, where it gave 0.5 to 5 times the measured one."}, "notes": ["The spins are turned slightly, with all the electrons free to relax, and the energy is mapped on E = −Σ J e·e over pairs of unit vectors, so a positive J favours parallel spins.", "The response is on a k-mesh of 108 points, with 212 empty bands and a smearing of 0.05 eV.", "The Curie–Weiss temperature is much rougher than an ordering temperature, and can have the wrong sign where couplings compete.", "A coupling's neighbours are the number of such pairs that an atom of its first site has, on average.", "With the same couplings, quantum spins S would have mean-field and Curie–Weiss temperatures (S + 1)/S times as large as these classical ones.", "On Cu, r²SCAN's magnons are probably too high, as Sr₂CuO₂Cl₂'s are by over half.", "The remaining notes are on the crystal's structure and ground state.", "r²SCAN can choose the wrong magnetic order, or give one to a crystal that really has none."], "caution": "Some of these results are doubtful; see the notes after them.", "structure": {"cell": {"a": 5.417, "c": 3.891}, "sites": [["La", "2c", 0, 0.5, 0.5], ["Cu", "2a", 0, 0, 0], ["O", "2b", 0, 0, 0.5], ["O", "4g", 0.217, 0.717, 0]], "relaxed_in": "r²SCAN", "starting_structure": "a calculated one from the Alexandria database"}, "values": {"neel_temperature_K": 697, "mean_field_temperature_K": 912, "curie_weiss_temperature_K": -805, "model_keeps_the_order": true, "magnon_bandwidth_meV": 533, "fastest_magnon_speed_km_per_s": 200, "mean_spins_with_what_they_induce_μB": {"Cu": 0.93}, "chief_couplings": [{"pair": "Cu–Cu", "distance_Å": 3.83, "neighbours": 4, "spins": "opposed", "J_meV": -34.1}, {"pair": "Cu–Cu", "distance_Å": 3.89, "neighbours": 2, "spins": "opposed", "J_meV": -37.5}, {"pair": "Cu–Cu", "distance_Å": 6.67, "neighbours": 8, "spins": "opposed", "J_meV": -0.5}, {"pair": "Cu–Cu", "distance_Å": 7.66, "neighbours": 4, "spins": "parallel", "J_meV": 1.7}, {"pair": "Cu–Cu", "distance_Å": 7.78, "neighbours": 2, "spins": "parallel", "J_meV": 3.6}]}, "ground_state": {"method": "r²SCAN", "program": "dft", "energy_above_hull_meV_per_atom": 14, "magnetic_order": "antiferromagnetic"}, "notes_on_the_results": {"notes": ["With all its spins parallel, the crystal lies 68 meV per spin above this order in r²SCAN, which is far less than in the model. So its spins don't follow the model, and none of these values can be relied on.", "In this calculation it is an insulator, with a gap of 0.29 eV. That is judged on a k-mesh, between whose points so narrow a gap may close.", "All of one atom's couplings add up to: Cu +236 meV. In such a sum each counts as positive where it favours this order. The model fades them out between 7 and 14 Å, and each sum is of the faded ones, though the chief couplings are given whole. In the model, parallel spins lie 222 meV per spin above this order, with the structure held.", "In the model this order is stable against every small turn, so no spiral, canting or other order lies lower.", "The magnons are from linear spin-wave theory without anisotropy. The highest magnons lie above this calculation's gap of about 0.29 eV, though the theory assumes that they lie far below the electrons' own excitations. So their bandwidth may be far too high.", "The remaining notes are on the crystal's structure and ground state.", "The crystal lies 14 meV per atom above another structure of this formula, a measured one (COD 1551940) in space group R-3c.", "Without a U, the gap in r²SCAN of a compound with moments on an open d shell can be several times too narrow."]}, "run_times": {"this_property": ["r²SCAN single point (20 atoms, 64 k-points, spin-polarised, light settings): 15 s on 4 vCPUs (Intel Xeon).", "r²SCAN single point with exchange couplings (20 atoms, 108 k-points, spin-polarised): 4.1 min on 16 vCPUs (Intel Xeon).", "UppASD, classical Heisenberg Monte Carlo temperature scan with the model's ground state and spin waves (4 spins and 404 couplings per cell, supercells of some thousands of spins): 20 s on 16 vCPUs (AMD EPYC).", "Together these used 72 vCPU-minutes."]}}